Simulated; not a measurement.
{"formula": "BaI2", "space_group": "Pnma", "property": "relaxed structure and ground state", "method": {"name": "rev-vdW-DF2", "program": "VASP 6.6.1", "in_general": "The crystal is relaxed with density functional theory in VASP, a plane-wave PAW code, using rev-vdW-DF2, a nonlocal van der Waals functional, with spin. DFT starts from a learned potential's guess (PET-MAD or PET-OMat) where that lies near the starting structure, and from the starting structure too where the guess goes far. A few collinear magnetic orders are tried wherever a moment survives, and the relaxation keeps the starting symmetry unless such an order lowers it. All this is at 0 K, for perfectly ordered crystals, without zero-point energy, spin–orbit coupling or a Hubbard U. VASP gives the energies, forces and stresses, and our own optimiser moves the atoms and the cell, with the stress corrected for the finite cutoff.", "caveats": ["Spin–orbit coupling, which is left out, may narrow this gap. In our tests on 207 iodides, pooled over methods from PBE and r²SCAN to hybrids and G₀W₀, it took 0.2 eV off the gap in the median, and up to 0.5."]}, "structure": {"cell": {"a": 8.854, "b": 5.259, "c": 10.678}, "sites": [["Ba", "4c", 0.2488, 0.25, 0.1212], ["I", "4c", 0.0275, 0.25, 0.8315], ["I", "4c", 0.1438, 0.25, 0.4309]], "relaxed_in": "rev-vdW-DF2", "starting_structure": "a measured one from the Crystallography Open Database", "before_relaxation": {"space_group": "Pnma", "cell": {"a": 8.922, "b": 5.304, "c": 10.695}, "sites": [["Ba", "4c", 0.2366, 0.25, 0.1215], ["I", "4c", 0.029, 0.25, 0.8387], ["I", "4c", 0.1393, 0.25, 0.4265]]}}, "values": {"volume_Å3_per_atom": 41.43, "density_g_per_cm3": 5.23, "formation_energy_eV_per_atom": -1.873, "band_gap_eV": 3.19, "least_direct_gap_eV": 3.19, "magnetic_order": "none"}, "measured": ["Measured at an unlisted temperature: a = 8.922 Å, b = 5.304 Å and c = 10.695 Å (Brackett et al., Journal of Physical Chemistry 67, 2132, 1963; COD 1527184). The relaxed volume is 1.8% smaller. In the measured cell, the relaxed fractional coordinates put every atom within 0.11 Å of its measured place."], "notes_on_the_results": {"notes": ["Relaxed BaI₂: space group Pnma, 12 atoms in the primitive cell, 41.43 Å³ per atom, 5.23 g/cm³", "Neighbours: Ba has 9 I at 3.43 to 3.98 Å. I1 has 5 Ba (2 at 3.63, 1 at 3.66 and 2 at 3.98 Å). I2 has 4 Ba (1 at 3.43, 2 at 3.46 and 1 at 3.54 Å).", "Formation energy: −1.873 eV per atom, from bcc Ba (space group Im-3m) and solid I₂ (space group Cmce).", "Magnetism: no moments survive from a start with parallel spins.", "Band gap (rev-vdW-DF2): 3.19 eV, direct, at Γ. Spin–orbit coupling, which is left out, may narrow this gap. In our tests on 207 iodides, pooled over methods from PBE and r²SCAN to hybrids and G₀W₀, it took 0.2 eV off the gap in the median, and up to 0.5."]}, "run_times": {"this_calculation": ["VASP, rev-vdW-DF2 single point (12 atoms, 8 k-points, spin-polarised, light settings): 64 s on 16 vCPUs (AMD EPYC).", "The learned potential PET-OMat, finite-difference Hessian to precondition DFT's relaxation, 2 runs (12 atoms): 11 to 12 s each on 4 vCPUs (AMD EPYC).", "VASP, rev-vdW-DF2 relaxation, 2 runs (12 atoms): 3.1 min (8 k-points, 4 steps) and 3.5 min (54 k-points, 3 steps) on 16 vCPUs (AMD EPYC).", "VASP, rev-vdW-DF2 single point with band energies (12 atoms, 24 k-points, bands at 72 k-points): 4.1 min on 16 vCPUs (AMD EPYC).", "Together these used 3.1 vCPU-hours."]}}